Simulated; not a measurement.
{"material": "amorphous SiO₂/largely crystalline HfO₂ with an oxide layer of 75% Nb and 25% Al", "family": "dipole layers between amorphous silica and largely crystalline hafnia", "design": {"dopant": "Nb", "codopant": "Al", "share": 25}, "added_cations_1e14_per_cm2": {"Al": 1.81, "Nb": 5.44}, "method": "Learned potentials made this structure. NEP89 quenched the two films, and PET-MAD relaxed them, and then, with every mass set to 25 u, melted the middle of the stack at 5000 K, held it at 3200 K for 4.5 ps, cooled it to 1400 K in 9 ps and then to 100 K, and relaxed it. r²SCAN at 500 eV (PAW, Γ point, dipole correction) then relaxed it for up to 12 steps, towards 0.12 eV/Å. Atoms tagged 0 stayed where the potentials put them, and those tagged 2 moved as one body. The undoped stacks' and crystalline oxides' values were calculated beforehand in the DFT code, with the same PAW files. A threshold shift is the vacuum step of a blank, which is the same stack with a layer of HfO₂, less this stack's.", "check_against_measurements": "This method missed its check: for six elements, differences between mean shifts were 0.32 V off, where 0.25 was allowed and predicting no change gives 0.44. That supports a large change's direction, and not its size. The other quantities are unchecked. Measured with Al alone, in other stacks: +40 mV for each 10¹⁴/cm² (Suarez-Segovia et al., IEEE Electron Device Letters), and +0.12 V for 0.56 nm of its oxide (Zheng et al., IEEE Transactions on Electron Devices, 2022). No measured shift was compared for Nb.", "limits": "There is no silicon channel, gate metal or fixed charge, and the layer was put at the interface by hand. The potentials have no explicit long-range electrostatics. PET-MAD's energies favour large dipoles more than r²SCAN's do, so it probably exaggerates differences between layers. The slab's free faces can set its gap. The melt's height is fixed by an assumed volume for each oxide, which the added thickness mostly repeats.", "note": "This is one small glass. Its step scatters from glass to glass by 0.6 to 1.2 V, depending on the layer, so only the mean of many is a prediction. A state's shares are as the DFT code divides it among the atoms, and another division would give other shares.", "zero_of_the_shifts": "The blank only adds HfO₂ to HfO₂, which should shift nothing, yet its vacuum step lies 0.26 ± 0.05 V from that of the stack with no layer, for an unknown cause. So the zero of these shifts is unsure by about that much, and those from the blank were mostly more negative than the measured ones. This layer's mean shift is negative from the blank and positive from the stack with no layer, so the calculation doesn't show which way it moves a threshold.", "threshold_shift_of_all_cells_V": {"mean": -0.023, "standard_error": 0.067, "cells": 127, "mean_from_the_stack_with_no_layer": 0.238}, "r2SCAN": {"vacuum_step_hafnia_less_silica_eV": -0.723, "slab_gap_eV": 2.542, "highest_filled_state_shares": {"O": 0.96, "Si": 0.0, "Hf": 0.04, "Nb": 0.0, "Al": 0.0}, "lowest_empty_state_shares": {"O": 0.32, "Si": 0.01, "Hf": 0.03, "Nb": 0.64, "Al": 0.0}, "threshold_shift_V": -0.821, "largest_force_left_eV_per_angstrom": 0.095, "dopants": {"Al": {"effective_coordination_number": 5.32, "oxygen_bond_angstrom": 1.892, "share_of_its_oxygens_on_Si": 0.22, "share_of_its_oxygens_on_Hf": 0.67}, "Nb": {"effective_coordination_number": 4.62, "oxygen_bond_angstrom": 1.918, "share_of_its_oxygens_on_Si": 0.36, "share_of_its_oxygens_on_Hf": 0.44}}, "Si_O_Si_bridges": 42, "oxygens_on_one_Si": 12, "O_O_bonds": 0}, "structure_from_the_learned_potentials": {"cell_angstrom": [10.5, 10.5, 30.0], "elements": "O Si Si Si O O O Si O O O O O O O Si O O Si Si O O Si O O Si O O Si O Si O Si O Si O O O Si O O O O O Si Si O O O Si O O O O Si O O Si O O O O O Si O Si O Si Si Si O O O O O Hf O Hf O O Hf Hf Hf Hf Hf O O O Hf O O O O Hf O Hf O O O O O O O O O O O O O Hf O Hf Hf O Hf Hf O O O O Hf Hf O O O Hf O O Hf O Hf Hf Hf O O O Hf O O O O Hf O O O Nb O O O O O O Nb O O Nb Al O Nb Nb O O Nb O O Al O O O O", "tags": "11101010011010101100010010001110100001111110111101101010100001010011101011112111111121212122222122121222122212212221111121112221112222112212212111111111111111111111111111", "positions_angstrom": [[1.167, 8.398, 10.618], [7.652, 9.014, 10.476], [2.311, 8.537, 11.757], [6.634, 8.382, 7.694], [3.601, 3.297, 18.396], [3.826, 2.789, 9.009], [7.519, 10.273, 11.498], [9.465, 2.589, 8.461], [0.504, 2.255, 7.998], [0.147, 6.933, 14.663], [4.022, 6.009, 13.094], [0.215, 10.23, 7.955], [5.096, 10.235, 13.553], [9.564, 5.928, 6.274], [3.336, 1.513, 13.837], [0.152, 10.073, 6.32], [8.334, 6.47, 13.355], [5.76, 3.111, 10.879], [8.408, 1.641, 6.025], [4.251, 2.934, 7.469], [5.741, 6.997, 7.696], [1.35, 1.963, 15.414], [5.97, 5.375, 7.616], [7.142, 5.053, 6.553], [7.628, 4.964, 11.353], [5.689, 0.572, 6.287], [8.088, 7.968, 7.15], [10.138, 7.206, 8.585], [0.027, 1.983, 11.034], [2.379, 5.553, 11.065], [6.253, 4.612, 10.605], [8.391, 1.663, 7.66], [4.271, 2.523, 10.597], [6.766, 9.087, 9.136], [2.854, 0.858, 6.332], [1.548, 0.157, 5.66], [4.211, 0.313, 5.617], [1.11, 1.053, 10.198], [3.796, 6.272, 11.504], [1.984, 5.713, 18.606], [5.096, 5.69, 10.84], [9.39, 9.361, 13.189], [3.24, 3.253, 11.6], [4.683, 4.481, 7.17], [10.262, 7.797, 10.085], [3.892, 0.454, 12.72], [9.746, 6.63, 11.114], [9.307, 2.351, 10.035], [3.076, 2.492, 6.407], [0.407, 2.423, 16.635], [3.658, 7.846, 11.158], [6.43, 4.784, 9.052], [9.229, 9.042, 10.126], [9.149, 4.119, 8.065], [8.261, 6.385, 11.741], [2.651, 0.53, 7.943], [2.64, 10.006, 12.301], [9.586, 7.378, 7.051], [9.504, 0.503, 5.626], [8.792, 3.213, 5.626], [6.974, 1.133, 5.436], [4.351, 1.039, 11.261], [6.045, 9.573, 6.781], [2.961, 1.756, 15.382], [5.433, 1.809, 7.323], [8.686, 4.574, 6.571], [9.827, 1.176, 12.236], [8.597, 0.215, 12.632], [1.994, 4.213, 11.941], [1.196, 0.878, 8.576], [1.124, 3.626, 17.477], [10.424, 8.464, 6.154], [7.762, 8.718, 18.61], [1.232, 2.365, 20.623], [1.535, 7.63, 20.833], [8.905, 9.957, 17.753], [10.113, 1.242, 22.749], [10.187, 8.2, 20.23], [5.0, 2.48, 20.864], [4.597, 5.181, 17.185], [3.18, 7.006, 19.878], [5.885, 4.634, 20.67], [9.871, 1.806, 19.857], [6.671, 1.521, 19.845], [6.613, 5.021, 24.137], [2.951, 8.692, 18.543], [4.864, 8.973, 24.502], [5.815, 1.924, 15.576], [4.865, 7.605, 23.031], [9.484, 3.747, 18.993], [3.109, 3.771, 22.551], [6.613, 6.489, 22.743], [10.116, 3.77, 22.554], [10.113, 5.02, 24.14], [3.111, 1.242, 22.746], [6.625, 8.148, 20.19], [4.86, 3.724, 24.502], [1.366, 8.97, 24.503], [1.645, 8.759, 16.092], [10.112, 6.49, 22.747], [9.25, 8.407, 16.165], [1.365, 3.723, 24.514], [1.362, 0.913, 24.564], [8.363, 0.916, 24.563], [0.187, 8.69, 18.19], [8.359, 6.168, 24.561], [6.62, 3.769, 22.554], [4.864, 0.914, 24.556], [5.153, 7.743, 18.516], [4.864, 2.355, 23.03], [6.62, 9.018, 22.548], [0.458, 7.203, 16.648], [1.362, 7.605, 23.029], [1.362, 6.166, 24.561], [8.364, 7.607, 23.029], [8.026, 5.056, 18.134], [3.058, 0.583, 19.13], [8.203, 1.206, 18.617], [4.158, 7.096, 15.311], [6.986, 6.002, 19.678], [10.113, 10.267, 24.134], [3.125, 2.312, 20.016], [8.247, 2.186, 20.944], [3.235, 0.563, 16.49], [3.115, 6.49, 22.747], [6.615, 10.27, 24.133], [10.115, 9.019, 22.547], [6.495, 3.562, 19.07], [4.629, 9.926, 18.283], [5.464, 1.397, 18.101], [1.362, 2.358, 23.038], [8.365, 2.359, 23.036], [3.112, 10.266, 24.133], [8.368, 3.724, 24.513], [0.274, 1.091, 17.653], [5.866, 10.117, 19.88], [3.112, 5.019, 24.138], [6.617, 1.241, 22.744], [7.136, 8.577, 14.496], [4.865, 6.167, 24.564], [8.366, 8.973, 24.504], [1.745, 9.993, 17.558], [3.112, 9.018, 22.546], [9.975, 6.355, 19.5], [7.048, 6.384, 16.724], [6.343, 10.091, 15.044], [9.472, 2.707, 15.993], [1.851, 4.728, 13.484], [2.033, 5.789, 16.066], [1.937, 7.704, 13.114], [7.315, 7.603, 11.21], [3.592, 3.191, 15.951], [7.748, 2.496, 15.172], [4.123, 5.228, 20.285], [9.749, 5.602, 17.168], [9.073, 7.908, 14.326], [2.747, 4.57, 17.289], [7.721, 0.883, 13.828], [5.284, 3.03, 17.108], [2.568, 6.363, 14.274], [4.809, 7.649, 20.95], [7.728, 3.647, 13.931], [5.313, 6.916, 16.772], [0.675, 3.369, 11.542], [8.382, 7.851, 21.009], [0.264, 5.0, 18.63], [5.384, 9.262, 16.49], [7.759, 0.207, 16.221], [7.063, 3.748, 16.711], [9.933, 10.298, 19.851]]}, "structure_after_r2SCAN": {"cell_angstrom": [10.5, 10.5, 30.0], "elements": "O Si Si Si O O O Si O O O O O O O Si O O Si Si O O Si O O Si O O Si O Si O Si O Si O O O Si O O O O O Si Si O O O Si O O O O Si O O Si O O O O O Si O Si O Si Si Si O O O O O Hf O Hf O O Hf Hf Hf Hf Hf O O O Hf O O O O Hf O Hf O O O O O O O O O O O O O Hf O Hf Hf O Hf Hf O O O O Hf Hf O O O Hf O O Hf O Hf Hf Hf O O O Hf O O O O Hf O O O Nb O O O O O O Nb O O Nb Al O Nb Nb O O Nb O O Al O O O O", "tags": "11101010011010101100010010001110100001111110111101101010100001010011101011112111111121212122222122121222122212212221111121112221112222112212212111111111111111111111111111", "positions_angstrom": [[1.114, 8.371, 10.573], [7.611, 9.021, 10.498], [2.207, 8.507, 11.75], [6.634, 8.382, 7.694], [3.163, 3.14, 18.436], [3.826, 2.789, 9.009], [7.455, 10.287, 11.501], [9.465, 2.589, 8.461], [0.504, 2.255, 7.998], [0.029, 6.89, 14.658], [3.793, 5.983, 13.105], [0.215, 10.23, 7.955], [4.916, 10.193, 13.524], [9.564, 5.928, 6.274], [3.062, 1.377, 13.909], [0.152, 10.073, 6.32], [8.26, 6.422, 13.354], [5.691, 3.116, 10.894], [8.408, 1.641, 6.025], [4.251, 2.934, 7.469], [5.741, 6.997, 7.696], [0.988, 1.756, 15.428], [5.97, 5.375, 7.616], [7.142, 5.053, 6.553], [7.552, 4.961, 11.355], [5.689, 0.572, 6.287], [8.088, 7.968, 7.15], [10.138, 7.206, 8.585], [-0.048, 1.93, 11.028], [2.272, 5.537, 11.015], [6.18, 4.616, 10.603], [8.391, 1.663, 7.66], [4.204, 2.532, 10.617], [6.766, 9.087, 9.136], [2.854, 0.858, 6.332], [1.548, 0.157, 5.66], [4.211, 0.313, 5.617], [1.062, 1.024, 10.199], [3.684, 6.243, 11.509], [1.443, 5.587, 18.542], [5.003, 5.672, 10.858], [9.245, 9.385, 13.27], [3.162, 3.274, 11.6], [4.683, 4.481, 7.17], [10.202, 7.781, 10.086], [3.71, 0.437, 12.737], [9.671, 6.615, 11.104], [9.251, 2.298, 10.014], [3.076, 2.492, 6.407], [0.001, 2.206, 16.621], [3.568, 7.822, 11.184], [6.43, 4.784, 9.052], [9.186, 9.033, 10.149], [9.149, 4.119, 8.065], [8.19, 6.376, 11.742], [2.651, 0.53, 7.943], [2.491, 9.994, 12.246], [9.586, 7.378, 7.051], [9.504, 0.503, 5.626], [8.792, 3.213, 5.626], [6.974, 1.133, 5.436], [4.23, 1.065, 11.317], [6.045, 9.573, 6.781], [2.597, 1.532, 15.45], [5.433, 1.809, 7.323], [8.686, 4.574, 6.571], [9.729, 1.168, 12.249], [8.481, 0.236, 12.683], [1.878, 4.202, 11.887], [1.196, 0.878, 8.576], [0.724, 3.404, 17.484], [10.424, 8.464, 6.154], [7.51, 8.466, 18.764], [0.692, 2.131, 20.663], [0.814, 7.297, 20.85], [8.522, 9.753, 17.785], [9.484, 0.94, 22.755], [9.495, 7.95, 20.203], [4.429, 2.224, 20.877], [4.222, 5.002, 17.222], [2.525, 6.788, 20.001], [5.295, 4.442, 20.693], [9.345, 1.609, 19.905], [6.145, 1.322, 19.862], [5.984, 4.719, 24.144], [2.55, 8.465, 18.737], [4.235, 8.671, 24.508], [5.5, 1.779, 15.612], [4.235, 7.303, 23.038], [9.043, 3.47, 18.945], [2.48, 3.469, 22.558], [5.984, 6.187, 22.749], [9.487, 3.468, 22.561], [9.483, 4.718, 24.147], [2.482, 0.94, 22.753], [6.042, 7.96, 20.199], [4.231, 3.422, 24.509], [0.736, 8.668, 24.51], [1.379, 8.556, 16.288], [9.483, 6.188, 22.754], [8.964, 8.22, 16.187], [0.736, 3.421, 24.521], [0.733, 0.61, 24.57], [7.734, 0.614, 24.569], [-0.224, 8.39, 18.255], [7.73, 5.866, 24.568], [5.991, 3.466, 22.561], [4.235, 0.612, 24.562], [4.842, 7.708, 18.416], [4.234, 2.053, 23.037], [5.991, 8.716, 22.555], [0.2, 6.955, 16.682], [0.733, 7.302, 23.035], [0.733, 5.864, 24.568], [7.734, 7.305, 23.036], [7.655, 5.007, 18.251], [2.575, 0.419, 19.133], [7.708, 0.926, 18.685], [3.838, 6.999, 15.343], [6.364, 5.819, 19.679], [9.484, 9.965, 24.141], [2.587, 2.156, 20.024], [7.699, 1.959, 20.965], [2.826, 0.338, 16.564], [2.486, 6.188, 22.753], [5.986, 9.968, 24.14], [9.486, 8.717, 22.554], [5.977, 3.352, 19.132], [4.174, 9.774, 18.188], [5.013, 1.215, 18.089], [0.733, 2.055, 23.044], [7.736, 2.057, 23.042], [2.483, 9.964, 24.14], [7.739, 3.422, 24.519], [-0.19, 0.873, 17.629], [5.379, 9.915, 19.832], [2.483, 4.717, 24.145], [5.988, 0.939, 22.75], [6.956, 8.483, 14.447], [4.236, 5.865, 24.571], [7.737, 8.671, 24.511], [1.271, 9.763, 17.777], [2.483, 8.716, 22.553], [9.247, 6.005, 19.448], [6.702, 6.228, 16.771], [6.103, 9.957, 15.04], [9.114, 2.6, 15.943], [1.638, 4.689, 13.425], [1.748, 5.579, 16.031], [1.762, 7.696, 13.087], [7.26, 7.616, 11.236], [3.22, 2.982, 16.014], [7.364, 2.482, 15.171], [3.51, 4.977, 20.326], [9.385, 5.412, 17.112], [8.92, 7.88, 14.339], [2.358, 4.347, 17.263], [7.559, 0.898, 13.845], [4.928, 2.876, 17.158], [2.289, 6.302, 14.262], [4.243, 7.379, 20.926], [7.212, 3.712, 14.022], [4.958, 6.718, 16.801], [0.586, 3.337, 11.479], [7.756, 7.535, 21.046], [-0.199, 4.73, 18.558], [5.059, 9.187, 16.415], [7.48, 0.036, 16.229], [6.684, 3.61, 16.801], [9.548, 10.074, 19.841]]}, "run_times": ["melt and quench of 2 cells with the learned potential PET-MAD, 64 runs (170 atoms): 2,141 to 6,332 s each on 4 vCPUs (AMD EPYC, Intel Xeon).", "r²SCAN relaxation, 128 runs (170 atoms): 119 to 1,205 s each on 16 vCPUs (AMD EPYC, Intel Xeon).", "HSE06 single point, 4 runs (170 atoms): 407 to 812 s each on 16 vCPUs (AMD EPYC)."]}